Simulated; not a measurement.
{"formula": "Au2GeBi", "space_group": "Pmmn", "property": "relaxed structure and formation energy", "method": {"name": "r²SCAN", "program": "dft", "known_error": "On compounds other than oxides and halides in our tests, it missed measured formation enthalpies by 0.06 eV per atom and volumes by 1.6% on average. Its competing phases and elements may have used any of our builds. Put on one zero, their energies agreed within 0.13 meV per atom in nine of ten, but about one magnetic run in fifty ended in another state."}, "notes": ["A learned potential took the relaxation's first steps, and DFT finished it. No distortion of lower symmetry was looked for, except any that an order of spins or orbitals brings, so the crystal may be unstable against one.", "The values with spin–orbit coupling rest on a further run, with no atom moved. All the others leave it out.", "The hull is built from a list of measured and predicted phases of these elements, in the same method. Most of those were relaxed by a learned potential and then loosely by DFT, which in a few left the potential's cell as it was.", "In our tests the cohesive energies of 22 transition metals missed by 0.4 eV per atom on average, and a compound carries its elements' errors in proportion.", "Without spin–orbit coupling, which lowers free atoms of Tl, Pb, Bi and Po, the cohesive energy is too high.", "The states at the Fermi level are averaged over about 0.1 eV.", "The formation energy is relative to fcc Au, diamond Ge and rhombohedral Bi.", "Our list of phases has no other structure of this formula, so none was compared."], "values": {"formation_energy_eV_per_atom": 0.054, "energy_above_hull_meV_per_atom": 60, "cohesive_energy_eV_per_atom": 3.2, "band_gap_eV": 0.0, "states_at_fermi_level_per_eV_per_atom": 0.36, "unenhanced_sommerfeld_coefficient_mJ_per_K2_per_mol_of_atoms": 0.85, "density_g_per_cm3": 12.45, "volume_Å3_per_atom": 22.53, "magnetic_order": "none", "formation_energy_with_spin_orbit_eV_per_atom": 0.063, "band_gap_with_spin_orbit_eV": 0.0, "states_at_fermi_level_with_spin_orbit_per_eV_per_atom": 0.4, "dimensions_of_bonding": 3, "is_polar": false, "nearest_neighbours_Å": {"Au–Ge": 2.67, "Au–Bi": 3.0}, "neighbours": {"Au": "3 Ge (1 at 2.67 and 2 at 2.70 Å), 2 Au at 2.77 and 2.81 Å and 3 Bi (2 at 3.00 and 1 at 3.14 Å)", "Ge": "6 Au (2 at 2.67 and 4 at 2.70 Å)", "Bi": "6 Au (4 at 3.00 and 2 at 3.14 Å)"}, "shortest_distances_of_other_pairs_Å": {"Bi–Bi": 3.7, "Ge–Ge": 3.74, "Ge–Bi": 3.78}, "lowest_mixture_of_other_formulas": [{"formula": "AuBi", "space_group": "P6_3/mmc", "share_of_atoms": 0.5, "formation_energy_eV_per_atom": -0.012, "structure_is_from": "Alexandria"}, {"formula": "Au", "share_of_atoms": 0.25}, {"formula": "Ge", "share_of_atoms": 0.25}], "energy_above_that_mixture_meV_per_atom": 60}, "structure": {"origin_choice": 2, "cell": {"a": 4.225, "b": 5.582, "c": 7.643}, "sites": [["Au", "4e", 0.25, 0.5015, 0.211], ["Ge", "2a", 0.25, 0.25, 0.9134], ["Bi", "2b", 0.25, 0.75, 0.5791]], "relaxed_in": "r²SCAN", "before_relaxation": {"source": "a calculated one from the Alexandria database", "space_group": "Pmmn", "origin_choice": 2, "cell": {"a": 4.309, "b": 5.649, "c": 7.639}, "sites": [["Au", "4e", 0.25, 0.5015, 0.2133], ["Ge", "2a", 0.25, 0.25, 0.9114], ["Bi", "2b", 0.25, 0.75, 0.5795]]}}, "notes_on_the_results": {"notes": ["No lower state came from starting with parallel or opposed spins."]}, "run_times": {"relaxation_and_ground_state": ["The learned potential PET-MAD, first guess at the structure, which DFT may not use (8 atoms): 14 s on 4 vCPUs (AMD EPYC).", "r²SCAN single point, 9 runs (8 atoms): from 9 s (200 k-points, light settings) to 26 s (180 k-points, spin-polarised, light settings) on 4 vCPUs (AMD EPYC), summing to 2.5 min.", "r²SCAN single point, 4 runs (16 atoms, spin-polarised, light settings): from 15 s (100 k-points) to 16 s (90 k-points) on 16 vCPUs (AMD EPYC), summing to 62 s.", "r²SCAN relaxation (8 atoms, 210 k-points, 6 steps): 11 s on 16 vCPUs (AMD EPYC).", "r²SCAN single point with band energies (8 atoms, 315 k-points, bands at 212 k-points): 11 s on 16 vCPUs (AMD EPYC).", "r²SCAN single point with density of states (8 atoms, 108 k-points, 864-point k-mesh for the density of states): 17 s on 4 vCPUs (AMD EPYC).", "r²SCAN+SOC single point with density of states (8 atoms, 108 k-points, 864-point k-mesh for the density of states): 26 s on 16 vCPUs (AMD EPYC).", "Together these used 41 vCPU-minutes."]}}